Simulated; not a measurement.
{"formula": "Li2ZnGeO4", "space_group": "Pmn2_1", "property": "refractive index and optical absorption", "method": {"name": "r²SCAN by independent particles, moved to HSE06's gap, without excitons, local fields, phonons or spin–orbit coupling", "program": "dft", "known_error": "In our tests on 54 crystals with direct gaps over 1.2 eV, it missed the refractive index measured below the gap by 3% on average, while Abbe numbers were about a quarter too high, and absorption near the edge was often only half the measured."}, "notes": ["The remaining notes are on the crystal's structure and ground state.", "The gap in r²SCAN is typically 20 to 30% too narrow, by our tests."], "structure": {"cell": {"a": 6.229, "b": 5.466, "c": 5.024}, "sites": [["Li", "4b", 0.2491, 0.1663, 0], ["Zn", "2a", 0, 0.3329, 0.4984], ["Ge", "2a", 0, 0.6701, 0.9941], ["O", "2a", 0, 0.3643, 0.1062], ["O", "2a", 0, 0.6699, 0.6437], ["O", "4b", 0.2307, 0.8248, 0.1091]], "relaxed_in": "r²SCAN", "starting_structure": "a calculated one from the Materials Cloud three-dimensional crystals database, as copied in the data set Massive Atomic Diversity"}, "values": {"refractive_index_at_long_wavelengths": 1.73, "electronic_permittivity": 2.98, "refractive_index_at_589_nm": 1.75, "refractive_index_at_589_nm_by_polarisation": {"along a": 1.76, "along b": 1.74, "along c": 1.75}, "birefringence_at_long_wavelengths": 0.017, "birefringence_at_589_nm": 0.019, "abbe_number": 45, "onset_of_direct_absorption_at_1_per_μm_eV": 5.06, "onset_above_band_gap_eV": 0.01, "onset_of_direct_absorption_at_10_per_μm_eV": 5.56, "direct_absorption_at_589_nm_per_μm": 0, "efficiency_of_an_ideal_solar_cell_0.5_μm_thick_by_direct_absorption_percent": 0.0}, "ground_state": {"method": "r²SCAN", "program": "dft", "energy_above_hull_meV_per_atom": 0, "magnetic_order": "none"}, "notes_on_the_results": {"notes": ["Every transition is moved up by 1.21 eV, which makes the least direct gap 5.04 eV, as in HSE06. That is also its band gap.", "The transition across r²SCAN's least direct gap, at Γ, is allowed: its Kane energy 2|p|²/m is 4.43 eV, as a mean over polarisations (6.8 along a, 0.00 along b and 6.5 along c). That is summed over the 2 transitions within about 0.03 eV of the lowest. Another strong transition lies only 0.05 eV higher, and isn't counted.", "The polarisations' onsets lie close together: their spread, from where one reaches 1 per μm to where all do, is 0.05 eV.", "Up to 12 eV, the mean ε₂, smoothed, has a peak of 2.4 at 9.0 eV.", "The onsets share the error of HSE06's gap. In our tests on crystals other than halides to which it gave 4 to 6 eV, HSE06 missed 14 measured band gaps by 0.4 eV on average, nearly always too narrow, and 28 edges of absorption by as much, either way."]}, "run_times": {"this_property": ["HSE06 single point with band energies (16 atoms, 36 k-points, bands at 7 k-points): 22 s on 16 vCPUs (AMD EPYC).", "r²SCAN single point with independent-particle optics, 2 runs (16 atoms, 96 k-points): 26 s (1 k-point for the optics, 26 empty bands) and 4.7 min (41 empty bands) on 4 vCPUs (AMD EPYC).", "Together these used 26 vCPU-minutes."]}}